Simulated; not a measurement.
{"material": "amorphous SiO₂/largely crystalline HfO₂ with an oxide layer of 75% Sc and 25% Sm", "family": "dipole layers between amorphous silica and largely crystalline hafnia", "design": {"dopant": "Sm", "codopant": "Sc", "share": 75}, "added_cations_1e14_per_cm2": {"Sc": 5.44, "Sm": 1.81}, "method": "Learned potentials made this structure. NEP89 quenched the two films, and PET-MAD relaxed them, and then, with every mass set to 25 u, melted the middle of the stack at 5000 K, held it at 3200 K for 4.5 ps, cooled it to 1400 K in 9 ps and then to 100 K, and relaxed it. r²SCAN in our DFT code at 500 eV (PAW, Γ point, dipole correction) then relaxed it for up to 12 steps, towards 0.12 eV/Å. Atoms tagged 0 stayed where the potentials put them, and those tagged 2 moved as one body. The undoped stacks' and crystalline oxides' values were calculated beforehand in our DFT code, with the same PAW files. A threshold shift is the vacuum step of a blank, which is the same stack with a layer of HfO₂, less this stack's. The learned potential is poor for open 4f shells, so it melted Y in place of Sm, and only the DFT relaxation tells the two apart. There Sm is trivalent, with its 4f electrons held in the core, so their levels are left out of the gap.", "check_against_measurements": "This method missed its check: for six elements, differences between mean shifts were 0.32 V off, where 0.25 was allowed and predicting no change gives 0.44. That supports a large change's direction, and not its size. The other quantities are unchecked. Measured with Sc alone, in other stacks: −0.05 V for a whole film of its oxide, with fixed charge taken out (Adachi et al., ECS Transactions 11(4), 157, 2007). No measured shift was compared for Sm.", "limits": "There is no silicon channel, gate metal or fixed charge, and the layer was put at the interface by hand. The potentials have no explicit long-range electrostatics. PET-MAD's energies favour large dipoles more than r²SCAN's do, so it probably exaggerates differences between layers. The slab's free faces can set its gap. The melt's height is fixed by an assumed volume for each oxide, which the added thickness mostly repeats.", "note": "This is one small glass. Its step scatters from glass to glass by 0.6 to 1.2 V, depending on the layer, so only the mean of many is a prediction. A state's shares are as our DFT code divides it among the atoms, and another division would give other shares.", "caution": "Some of these results are doubtful; see the notes after them.", "zero_of_the_shifts": "The blank only adds HfO₂ to HfO₂, which should shift nothing, yet its vacuum step lies 0.26 ± 0.05 V from that of the stack with no layer, for an unknown cause. So the zero of these shifts is unsure by about that much, and those from the blank were mostly more negative than the measured ones. This layer's mean shift is negative from the blank and positive from the stack with no layer, so the calculation doesn't show which way it moves a threshold.", "threshold_shift_of_all_cells_V": {"mean": -0.193, "standard_error": 0.064, "cells": 128, "mean_from_the_stack_with_no_layer": 0.072}, "r2SCAN": {"vacuum_step_hafnia_less_silica_eV": -1.057, "slab_gap_eV": 4.408, "highest_filled_state_shares": {"O": 0.95, "Si": 0.01, "Hf": 0.02, "Sc": 0.01, "Sm": 0.01}, "lowest_empty_state_shares": {"O": 0.39, "Si": 0.0, "Hf": 0.59, "Sc": 0.02, "Sm": 0.0}, "threshold_shift_V": 0.141, "largest_force_left_eV_per_angstrom": 0.095, "dopants": {"Sc": {"effective_coordination_number": 5.06, "oxygen_bond_angstrom": 2.077, "share_of_its_oxygens_on_Si": 0.32, "share_of_its_oxygens_on_Hf": 0.68}, "Sm": {"effective_coordination_number": 5.67, "oxygen_bond_angstrom": 2.372, "share_of_its_oxygens_on_Si": 0.42, "share_of_its_oxygens_on_Hf": 0.67}}, "Si_O_Si_bridges": 43, "oxygens_on_one_Si": 10, "O_O_bonds": 0}, "structure_from_the_learned_potentials": {"cell_angstrom": [10.5, 10.5, 29.0], "elements": "O O O O O O O O O O Si O O Si O Si O Si Si Si O O Si O Si Si O O O O O O O O O Si Si Si Si O O O O Si Si Si Si O O O O O O Si O Si Si Si O Si Si O O O Si O O O O O O O O O Hf O O Hf O O O O Hf Hf O Hf Hf O O O O O O O Hf Hf Hf O O O Hf O O O O Hf O O O O O Hf Hf O O O O Hf O O O Hf Hf O O Hf Hf O O O Hf O Hf O O Hf Hf O Hf O Hf O O O O Sc O O O Sm O O O O O O O Sc O Sm Sc Sc Sc Sc", "tags": "11111101011001100110110011000111111010000000110010101101010001010100000021221212222211112112111112211221111222121222221121212211222221111121221111111111111111111111", "positions_angstrom": [[3.212, 2.878, 13.549], [0.843, 6.383, 10.61], [0.654, 1.218, 14.248], [1.506, 0.419, 9.788], [2.226, 4.392, 11.572], [6.966, 5.384, 12.577], [4.453, 9.65, 6.832], [9.792, 6.518, 15.744], [8.537, 1.467, 6.384], [8.634, 6.716, 10.862], [2.243, 6.016, 11.423], [7.376, 3.233, 5.071], [0.946, 4.693, 7.072], [8.089, 9.102, 13.738], [5.958, 0.346, 10.832], [6.876, 3.673, 8.994], [5.668, 2.308, 6.596], [6.418, 0.914, 12.315], [1.744, 1.951, 10.244], [7.638, 4.477, 6.112], [7.085, 4.445, 10.364], [7.02, 2.089, 9.329], [7.037, 1.801, 5.856], [3.736, 7.984, 8.891], [3.39, 3.355, 12.043], [10.487, 10.301, 9.566], [4.227, 7.091, 6.484], [0.634, 2.072, 6.664], [2.06, 8.692, 6.966], [0.211, 4.406, 13.385], [5.49, 8.764, 14.679], [3.605, 6.252, 10.552], [9.766, 10.181, 10.962], [4.816, 4.076, 11.804], [7.488, 7.898, 12.872], [10.15, 5.696, 7.096], [7.252, 6.792, 11.723], [1.544, 3.213, 7.402], [5.978, 0.838, 9.243], [6.539, 0.26, 5.479], [0.088, 8.867, 8.798], [5.784, 6.479, 8.461], [7.687, 3.846, 7.61], [4.573, 2.698, 7.722], [5.105, 10.335, 14.882], [4.782, 6.979, 9.696], [0.469, 8.68, 7.216], [9.09, 5.178, 5.971], [5.933, 7.26, 10.851], [5.279, 3.87, 8.636], [5.321, 0.7, 13.49], [10.352, 9.984, 6.44], [2.323, 6.642, 12.92], [10.264, 3.484, 12.132], [9.738, 0.863, 8.571], [6.419, 4.04, 11.816], [5.798, 6.813, 6.854], [9.84, 5.837, 10.213], [4.536, 1.378, 8.677], [9.944, 0.983, 6.97], [3.575, 8.362, 7.302], [7.701, 0.059, 12.953], [6.461, 5.6, 6.025], [0.639, 2.226, 11.452], [6.073, 9.755, 6.695], [9.25, 2.477, 12.955], [9.519, 5.755, 8.589], [6.605, 8.215, 6.543], [3.15, 3.108, 7.061], [6.627, 10.364, 8.111], [1.504, 2.949, 8.989], [10.481, 7.232, 6.699], [4.606, 1.327, 22.112], [2.907, 8.078, 19.58], [1.104, 8.048, 23.502], [1.102, 9.302, 21.918], [8.221, 3.789, 15.317], [6.353, 5.463, 22.401], [0.786, 3.991, 15.837], [1.106, 6.576, 22.114], [6.352, 4.089, 23.872], [8.1, 9.304, 21.919], [9.854, 5.465, 22.402], [4.606, 2.796, 23.503], [1.179, 5.444, 18.196], [1.042, 4.233, 19.885], [9.494, 1.342, 18.499], [9.874, 5.413, 20.261], [8.103, 6.579, 22.111], [0.866, 8.091, 17.934], [7.684, 2.391, 18.746], [1.107, 4.051, 21.922], [8.031, 10.391, 18.164], [6.359, 10.439, 20.247], [2.453, 4.14, 16.933], [1.063, 9.286, 19.698], [2.953, 1.224, 18.435], [2.856, 1.649, 23.929], [2.853, 4.09, 23.88], [2.238, 3.076, 18.802], [9.938, 6.671, 18.54], [9.849, 1.65, 23.929], [2.856, 6.9, 23.929], [6.348, 4.984, 20.182], [1.092, 0.326, 18.306], [6.323, 8.3, 16.689], [9.72, 1.589, 16.566], [6.353, 9.34, 23.877], [8.104, 1.332, 22.103], [4.604, 6.578, 22.11], [2.975, 2.183, 16.539], [9.851, 0.214, 22.402], [4.575, 4.236, 19.694], [6.352, 6.898, 23.928], [9.854, 6.9, 23.928], [4.61, 9.303, 21.917], [4.601, 4.051, 21.92], [2.853, 0.214, 22.402], [2.814, 0.099, 20.268], [8.602, 5.114, 18.049], [1.103, 1.327, 22.118], [4.601, 9.186, 19.803], [4.605, 8.048, 23.501], [9.836, 8.034, 20.011], [2.854, 9.341, 23.87], [8.104, 2.798, 23.498], [8.141, 5.496, 16.18], [4.759, 2.378, 18.991], [8.104, 4.056, 21.916], [6.358, 1.647, 23.926], [8.103, 8.048, 23.503], [9.852, 4.092, 23.873], [6.356, 0.211, 22.401], [2.86, 5.139, 20.386], [9.781, 0.015, 20.18], [9.914, 2.804, 15.005], [8.033, 9.083, 19.65], [9.704, 9.301, 13.732], [1.104, 2.8, 23.506], [6.179, 8.254, 18.912], [2.855, 5.462, 22.406], [9.849, 9.341, 23.874], [8.461, 7.857, 17.79], [3.956, 5.15, 18.007], [3.466, 10.23, 14.944], [2.85, 6.984, 17.856], [3.181, 2.123, 10.98], [1.378, 7.962, 15.081], [5.912, 0.288, 16.212], [10.15, 8.775, 15.958], [6.763, 2.504, 12.225], [4.24, 7.948, 16.864], [2.711, 5.797, 15.761], [4.445, 10.402, 18.259], [9.747, 4.337, 10.864], [7.903, 8.92, 15.346], [6.467, 6.476, 16.086], [0.992, 5.922, 14.629], [10.068, 2.891, 19.638], [3.456, 7.775, 14.73], [8.189, 4.039, 19.755], [9.953, 0.55, 12.675], [6.25, 1.036, 18.264], [2.535, 1.472, 14.694]]}, "structure_after_r2SCAN": {"cell_angstrom": [10.5, 10.5, 29.0], "elements": "O O O O O O O O O O Si O O Si O Si O Si Si Si O O Si O Si Si O O O O O O O O O Si Si Si Si O O O O Si Si Si Si O O O O O O Si O Si Si Si O Si Si O O O Si O O O O O O O O O Hf O O Hf O O O O Hf Hf O Hf Hf O O O O O O O Hf Hf Hf O O O Hf O O O O Hf O O O O O Hf Hf O O O O Hf O O O Hf Hf O O Hf Hf O O O Hf O Hf O O Hf Hf O Hf O Hf O O O O Sc O O O Sm O O O O O O O Sc O Sm Sc Sc Sc Sc", "tags": "11111101011001100110110011000111111010000000110010101101010001010100000021221212222211112112111112211221111222121222221121212211222221111121221111111111111111111111", "positions_angstrom": [[3.05, 3.067, 13.519], [0.792, 6.424, 10.501], [0.438, 1.11, 14.223], [1.484, 0.412, 9.83], [2.147, 4.427, 11.453], [6.923, 5.417, 12.575], [4.453, 9.65, 6.832], [9.519, 6.597, 15.678], [8.537, 1.467, 6.384], [8.607, 6.731, 10.89], [2.173, 6.047, 11.314], [7.376, 3.233, 5.071], [0.946, 4.693, 7.072], [7.917, 9.174, 13.723], [5.909, 0.324, 10.794], [6.876, 3.673, 8.994], [5.668, 2.308, 6.596], [6.281, 0.974, 12.255], [1.73, 1.957, 10.248], [7.638, 4.477, 6.112], [7.046, 4.478, 10.353], [7.022, 2.09, 9.334], [7.037, 1.801, 5.856], [3.736, 7.984, 8.891], [3.32, 3.446, 12.002], [10.473, 10.295, 9.555], [4.227, 7.091, 6.484], [0.634, 2.072, 6.664], [2.06, 8.692, 6.966], [0.072, 4.486, 13.265], [5.387, 9.001, 14.641], [3.571, 6.233, 10.489], [9.662, 10.144, 10.892], [4.752, 4.167, 11.803], [7.361, 7.931, 12.874], [10.15, 5.696, 7.096], [7.206, 6.824, 11.719], [1.544, 3.213, 7.402], [5.978, 0.838, 9.243], [6.539, 0.26, 5.479], [0.088, 8.867, 8.798], [5.784, 6.479, 8.461], [7.687, 3.846, 7.61], [4.573, 2.698, 7.722], [4.902, 10.548, 14.763], [4.765, 6.968, 9.678], [0.469, 8.68, 7.216], [9.09, 5.178, 5.971], [5.895, 7.271, 10.837], [5.279, 3.87, 8.636], [5.082, 0.806, 13.309], [10.352, 9.984, 6.44], [2.179, 6.713, 12.776], [10.202, 3.516, 12.039], [9.738, 0.863, 8.571], [6.353, 4.092, 11.795], [5.798, 6.813, 6.854], [9.795, 5.859, 10.189], [4.536, 1.378, 8.677], [9.944, 0.983, 6.97], [3.575, 8.362, 7.302], [7.531, 0.129, 12.931], [6.461, 5.6, 6.025], [0.609, 2.24, 11.436], [6.073, 9.755, 6.695], [9.142, 2.509, 12.8], [9.519, 5.755, 8.589], [6.605, 8.215, 6.543], [3.15, 3.108, 7.061], [6.627, 10.364, 8.111], [1.504, 2.949, 8.989], [10.481, 7.232, 6.699], [4.18, 1.45, 21.806], [2.503, 8.194, 19.325], [0.677, 8.171, 23.196], [0.675, 9.425, 21.613], [7.945, 3.795, 15.025], [5.926, 5.586, 22.096], [0.381, 4.005, 15.752], [0.68, 6.699, 21.808], [5.926, 4.212, 23.566], [7.674, 9.427, 21.613], [9.427, 5.588, 22.096], [4.179, 2.919, 23.198], [0.824, 5.544, 17.916], [0.626, 4.358, 19.581], [9.036, 1.429, 18.27], [9.452, 5.542, 19.928], [7.677, 6.702, 21.806], [0.528, 8.178, 17.65], [7.292, 2.508, 18.459], [0.68, 4.173, 21.616], [7.599, 10.456, 17.933], [5.919, 10.566, 19.967], [2.104, 4.21, 16.694], [0.683, 9.357, 19.404], [2.566, 1.309, 18.176], [2.429, 1.772, 23.623], [2.427, 4.212, 23.574], [1.84, 3.154, 18.551], [9.556, 6.778, 18.148], [9.422, 1.773, 23.623], [2.429, 7.023, 23.624], [5.934, 5.09, 19.882], [0.71, 0.33, 17.92], [6.12, 8.297, 16.568], [9.32, 1.468, 16.3], [5.926, 9.463, 23.571], [7.678, 1.455, 21.797], [4.177, 6.701, 21.804], [2.626, 2.254, 16.305], [9.425, 0.337, 22.097], [4.165, 4.325, 19.435], [5.926, 7.02, 23.623], [9.427, 7.023, 23.622], [4.183, 9.426, 21.611], [4.174, 4.174, 21.615], [2.427, 0.337, 22.096], [2.384, 0.228, 19.97], [8.214, 5.18, 17.697], [0.676, 1.45, 21.813], [4.213, 9.293, 19.506], [4.179, 8.171, 23.196], [9.483, 8.149, 19.679], [2.427, 9.464, 23.565], [7.677, 2.921, 23.192], [7.853, 5.538, 15.821], [4.338, 2.46, 18.757], [7.677, 4.179, 21.61], [5.932, 1.77, 23.62], [7.676, 8.171, 23.197], [9.426, 4.214, 23.567], [5.929, 0.334, 22.095], [2.446, 5.267, 20.083], [9.392, 0.146, 19.894], [9.623, 2.806, 14.864], [7.637, 9.151, 19.416], [9.523, 9.347, 13.584], [0.677, 2.922, 23.2], [5.786, 8.295, 18.781], [2.428, 5.584, 22.1], [9.422, 9.464, 23.568], [7.941, 7.882, 17.666], [3.598, 5.218, 17.744], [3.268, 10.331, 14.772], [2.489, 7.053, 17.617], [3.158, 2.154, 10.995], [1.186, 8.155, 14.898], [5.608, 0.774, 15.99], [10.175, 9.467, 15.808], [6.661, 2.546, 12.156], [3.995, 7.977, 16.732], [2.34, 5.896, 15.564], [4.056, 10.487, 17.942], [9.709, 4.329, 10.745], [7.775, 9.092, 15.328], [6.188, 6.561, 15.761], [0.67, 6.166, 14.485], [9.661, 3.01, 19.314], [3.318, 7.855, 14.517], [7.789, 4.184, 19.439], [9.782, 0.565, 12.558], [5.837, 1.18, 18.008], [2.34, 1.543, 14.483]]}, "notes_on_the_results": {"known_limit": "Where our DFT code holds a lanthanide's 4f shell in the core, it uses pslibrary's PAW files with an added f projector. That projector was set by agreement with VASP, so a repeat in VASP isn't wholly independent. "}, "run_times": ["melt and quench of 2 cells with the learned potential PET-MAD, 64 runs (164 atoms): 2,531 to 5,647 s each on 4 vCPUs (AMD EPYC, Intel Xeon).", "r²SCAN relaxation in our DFT code, 128 runs (164 atoms): 131 to 772 s each on 16 vCPUs (AMD EPYC, Intel Xeon).", "HSE06 single point in our DFT code, 4 runs (164 atoms): 539 to 1,003 s each on 16 vCPUs (AMD EPYC, Intel Xeon)."]}